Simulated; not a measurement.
{"material": "PtSSe (S–Pt–Se from the bottom) on GaS, antiparallel", "series": ["One layer on GaS, antiparallel, on a common lattice: the upper layer changes", "PtSSe (S–Pt–Se from the bottom) on one layer, antiparallel, on a common lattice: the lower layer changes"], "method": "Plane-wave PAW DFT in VASP, with static nuclei and a dipole correction, for a free-standing stack. It's relaxed in r²SCAN+rVV10 at 480 eV and 12×12 k-points, and again in each of rev-vdW-DF2, optB86b-vdW and LDA, on that method's own lattice. The layers are strained to one lattice, at which their tensions cancel, so there is no moiré. HSE06-D3(BJ) gives single points on the r²SCAN+rVV10 structures, at 350 eV and 9×9 k-points. Levels are generalised Kohn–Sham ones, on the mesh and the lines of symmetry, or for HSE06 on its mesh and at the main method's edges and valleys. Spin–orbit coupling is left out unless it's named, and starts with spin were tried in r²SCAN+rVV10. Each layer's type of structure is assumed, and it may never have been made in that form. The whole upper layer is shifted along the cell's long diagonal, and at each shift only its mean place in the plane is held. Each stacking keeps its symmetry, which in the hollows is threefold. Barriers and stresses are read from a Fourier series through those energies and slopes. Real bilayers switch by moving their walls, so the barrier gives no coercive field. The FFT grids are set by hand, so that compared runs share them, and VASP warns wherever one is under its accurate size.", "definitions": "In the eclipsed stacking the facing anions lie over each other, and the hollow ones are a third and two thirds of the cell's long diagonal from it. A stacking's letters are its planes' sites from the bottom, with capitals for the anions and a space between layers. Two layers are parallel if the sites run the same way from the first plane of each to its second. The binding energy is against the layers alone on the same lattice, per area of one interface, and a spacing is between the facing planes of atoms. The potential's step is the electrostatic potential in the vacuum above less that below, and so is positive where the dipole points up. An electron's vacuum level is that much higher below than above. The polarisation is the dipole per area, which is ε₀ times the step. The moved electrons are those that cross the middle of a gap as the layers are put together.", "known_errors": ["Against measurements, r²SCAN+rVV10's mean absolute error, as a share of their mean, is 16% for the steps of BN's and four dichalcogenides' parallel stacks of 2 to 6 layers (chiefly Wang et al., arXiv:2108.07659, and Cao et al., arXiv:2407.20303; 14 values, mostly too low; 18% in changes between like cases, with 13 of 16 the right way; mark met); 2.8% for a BN bilayer's steps up to 1.7 GPa (arXiv:2609.30491; 5 values, mostly too high; 13% in changes between like cases, with 10 of 10 the right way; mark met); 6% for the splittings at K between the layers of WSe₂ (2 values; 36% in changes between like cases, with 1 of 1 the right way; mark met); 7% for bilayers' shear modes (10 values, mostly too low; 29% in changes between like cases, with 4 of 4 the right way; mark met); 6% for their breathing modes (7 values, mostly too low; 48% in changes between like cases, with 5 of 5 the right way; mark met); 51% for a shear wall's width in WS₂ (Weston et al., arXiv:1911.12664, who don't define it; 1 value, too high; mark missed); 0.3% for hexagonal layers' lattice constants, against their bulk crystals' (11 values, mostly too high; 2.2% in changes between like cases, with 53 of 53 the right way; mark met); 1.6% for the distances between layers' middles, against their bulk crystals' (13 values, mostly too high; 3.4% in changes between like cases, with 67 of 67 the right way; mark met). The marks are our own, and were set beforehand.", "Barriers and binding energies weren't checked against measurements. In an early sample of these bilayers, the bridge's energy differs from the RPA's by 6% (40 cases, and 30% at worst) in r²SCAN+rVV10, and by 77% (40 cases, mostly above, and 124% at worst) in HSE06-D3(BJ). Neither the RPA nor HSE06-D3(BJ) has its own spacings, on which that energy depends steeply.", "The LDA has no long-range dispersion. Its binding energies in an early sample of bilayers differ from r²SCAN+rVV10's by 34% (144 cases, mostly below, and 50% at worst).", "In an early sample, Quantum ESPRESSO differs from VASP by 7% (47 cases, mostly below, and at worst −9.9 against +1.9 mV) in the step, and 11% (56 cases, mostly below, and 18% at worst) in the bridge's energy. Each such percentage is the sum of the differences' sizes over the sum of the values'. A later case can differ by more than the sample's worst.", "A Janus layer's own step differs between the codes through Quantum ESPRESSO's potentials, which were made for PBE. In one MoSSe layer its step is 11% under VASP's with PseudoDojo's and 5% over with SG15's, while harder potentials move VASP's by under 2%.", "Band edges and gaps weren't checked against measurements. These methods' gaps, HSE06's included, are usually under a free layer's quasiparticle gap."], "layers_from_the_bottom": [{"layer": "GaS", "structure": "of GaSe's type", "r²SCAN+rVV10": {"own_lattice_constant_A": 3.576, "strain_percent": 0.4, "size_of_its_own_step_V": 0.0}}, {"layer": "PtSSe (S–Pt–Se from the bottom)", "structure": "octahedral (T)", "r²SCAN+rVV10": {"own_lattice_constant_A": 3.607, "strain_percent": -0.44, "size_of_its_own_step_V": 0.737}}], "symmetry": "The two hollow stackings aren't related by symmetry, so they can differ in energy, and their dipoles needn't be opposite.", "lattice_constant_A": {"r²SCAN+rVV10": 3.591, "rev-vdW-DF2": 3.614, "optB86b-vdW": 3.608, "LDA": 3.562}, "binding_energy_in_the_lower_hollow_meV_per_A2": {"r²SCAN+rVV10": 17.1, "LDA": 11.76}, "stackings": {"first hollow": {"sites": "AbbA BaC", "spacing_A": {"r²SCAN+rVV10": 3.107, "rev-vdW-DF2": 3.039, "optB86b-vdW": 3.043, "LDA": 2.933}, "potential's_step_mV": {"r²SCAN+rVV10": 622.4, "rev-vdW-DF2": 586.7, "optB86b-vdW": 598.1, "LDA": 544.4, "HSE06-D3(BJ)": 701.0}, "upward_force_left_on_the_upper_layer_eV_per_A_per_cell": {"HSE06-D3(BJ)": -0.089}, "electrons_moved_up_1e12_per_cm2": {"r²SCAN+rVV10": [3.33]}, "shear_mode_of_rigid_layers_per_cm": {"r²SCAN+rVV10": 15.3, "rev-vdW-DF2": 14.7, "optB86b-vdW": 14.8, "LDA": 15.4}, "breathing_mode_of_rigid_layers_per_cm": {"r²SCAN+rVV10": 29.7, "rev-vdW-DF2": 30.0, "optB86b-vdW": 30.0, "LDA": 30.8}, "gap_eV": {"r²SCAN+rVV10": 1.337, "rev-vdW-DF2": 1.144, "rev-vdW-DF2 with spin–orbit coupling": 1.056, "optB86b-vdW": 1.159, "LDA": 1.065, "HSE06": 1.875}, "valence_and_conduction_edges_against_the_vacuum_above_eV": {"r²SCAN+rVV10": [-5.489, -4.151], "rev-vdW-DF2": [-5.433, -4.288], "rev-vdW-DF2 with spin–orbit coupling": [-5.38, -4.324], "optB86b-vdW": [-5.39, -4.231], "LDA": [-5.357, -4.292], "HSE06": [-5.733, -3.858]}, "their_places": {"r²SCAN+rVV10": ["0.23 of the way from Γ to K, with 49% and 51% on the layers from the bottom", "0.75 of the way from Γ to K, with 1% and 99% on the layers from the bottom"], "rev-vdW-DF2 with spin–orbit coupling": ["0.25 of the way from Γ to K, with 38% and 62% on the layers from the bottom", "0.76 of the way from Γ to K, with 1% and 99% on the layers from the bottom"], "HSE06": ["0.20 of the way from Γ to K, with 54% and 46% on the layers from the bottom", "0.75 of the way from Γ to K, with 1% and 99% on the layers from the bottom"]}}, "second hollow": {"sites": "AbbA CbA", "energy_over_the_first_hollow_meV_per_cell": {"r²SCAN+rVV10": -3.85, "optB86b-vdW": -13.04, "LDA": -19.54, "HSE06-D3(BJ)": -17.93}, "spacing_A": {"r²SCAN+rVV10": 2.991, "rev-vdW-DF2": 2.845, "optB86b-vdW": 2.865, "LDA": 2.642}, "potential's_step_mV": {"r²SCAN+rVV10": 521.1, "rev-vdW-DF2": 463.7, "optB86b-vdW": 480.3, "LDA": 364.4, "HSE06-D3(BJ)": 612.6}, "upward_force_left_on_the_upper_layer_eV_per_A_per_cell": {"HSE06-D3(BJ)": -0.092}, "electrons_moved_up_1e12_per_cm2": {"r²SCAN+rVV10": [6.17]}, "shear_mode_of_rigid_layers_per_cm": {"r²SCAN+rVV10": 18.3, "rev-vdW-DF2": 20.7, "optB86b-vdW": 20.2, "LDA": 25.5}, "breathing_mode_of_rigid_layers_per_cm": {"r²SCAN+rVV10": 26.6, "rev-vdW-DF2": 27.1, "optB86b-vdW": 26.9, "LDA": 27.7}, "gap_eV": {"r²SCAN+rVV10": 1.361, "rev-vdW-DF2": 1.113, "rev-vdW-DF2 with spin–orbit coupling": 1.022, "optB86b-vdW": 1.136, "LDA": 0.959, "HSE06": 1.866}, "valence_and_conduction_edges_against_the_vacuum_above_eV": {"r²SCAN+rVV10": [-5.473, -4.112], "rev-vdW-DF2": [-5.384, -4.272], "rev-vdW-DF2 with spin–orbit coupling": [-5.323, -4.302], "optB86b-vdW": [-5.346, -4.211], "LDA": [-5.26, -4.3], "HSE06": [-5.713, -3.847]}, "their_places": {"r²SCAN+rVV10": ["0.23 of the way from Γ to K, with 43% and 57% on the layers from the bottom", "0.77 of the way from Γ to K, with 2% and 98% on the layers from the bottom"], "rev-vdW-DF2 with spin–orbit coupling": ["0.25 of the way from Γ to K, with 33% and 67% on the layers from the bottom", "0.46 of the way from Γ to M, with 5% and 95% on the layers from the bottom"], "HSE06": ["0.23 of the way from Γ to K, with 47% and 53% on the layers from the bottom", "0.46 of the way from Γ to M, with 3% and 97% on the layers from the bottom"]}}, "bridge": {"sites": "midway between the hollows", "energy_over_the_first_hollow_meV_per_cell": {"r²SCAN+rVV10": 15.1, "LDA": 12.51, "HSE06-D3(BJ)": 17.53}, "spacing_A": {"r²SCAN+rVV10": 3.18, "LDA": 2.983}, "potential's_step_mV": {"r²SCAN+rVV10": 592.4, "LDA": 496.0, "HSE06-D3(BJ)": 673.7}, "upward_force_left_on_the_upper_layer_eV_per_A_per_cell": {"HSE06-D3(BJ)": -0.087}}, "eclipsed": {"sites": "AbbA AcB", "energy_over_the_first_hollow_meV_per_cell": {"r²SCAN+rVV10": 75.07, "optB86b-vdW": 75.14, "LDA": 65.11, "HSE06-D3(BJ)": 113.55}, "spacing_A": {"r²SCAN+rVV10": 3.754, "rev-vdW-DF2": 3.667, "optB86b-vdW": 3.66, "LDA": 3.642}, "potential's_step_mV": {"r²SCAN+rVV10": 666.5, "rev-vdW-DF2": 623.9, "optB86b-vdW": 632.9, "LDA": 602.2, "HSE06-D3(BJ)": 729.2}, "upward_force_left_on_the_upper_layer_eV_per_A_per_cell": {"HSE06-D3(BJ)": -0.076}}}, "sliding_between_the_hollows": {"change_in_the_step_from_the_first_to_the_second_mV": {"r²SCAN+rVV10": -101.3, "rev-vdW-DF2": -123.0, "optB86b-vdW": -117.8, "LDA": -180.0, "HSE06-D3(BJ)": -88.4}, "half_the_change_in_polarisation_pC_per_m": {"r²SCAN+rVV10": 0.449, "rev-vdW-DF2": 0.545, "optB86b-vdW": 0.522, "LDA": 0.797, "HSE06-D3(BJ)": 0.392}, "methods_agree_on_that_change's_sign": "yes", "methods_agree_on_the_lower_hollow": "yes", "barrier_from_the_lower_hollow_meV_per_cell": {"r²SCAN+rVV10": 18.95, "LDA": 32.15}, "barrier_from_the_lower_hollow_meV_per_A2": {"r²SCAN+rVV10": 1.697, "LDA": 2.925}, "barrier_from_the_higher_hollow_meV_per_cell": {"r²SCAN+rVV10": 15.1, "LDA": 12.61}, "largest_shear_stress_out_of_the_lower_hollow_MPa": {"r²SCAN+rVV10": 425.0, "optB86b-vdW": 527.0, "LDA": 744.0}}, "r²SCAN+rVV10_along_the_long_diagonal": {"shift_from_the_eclipsed_stacking_A": [0.0, 1.037, 2.073, 2.591, 3.11, 3.628, 4.146, 5.183], "energy_meV_per_cell": [75.07, 47.41, 0.0, 8.46, 15.1, 7.34, -3.85, 48.23], "spacing_A": [3.754, 3.465, 3.107, 3.156, 3.18, 3.09, 2.991, 3.464], "potential's_step_mV": [666.5, 638.2, 622.4, 614.9, 592.4, 552.0, 521.1, 624.8]}, "r²SCAN+rVV10_structure_in_the_second_hollow": {"cell_A": [[3.1097, -1.7954, 0.0], [3.1097, 1.7954, 0.0], [0.0, 0.0, 25.0]], "fractional_positions": {"S": "0.0000 0.0000 0.2971; 0.0000 0.0000 0.4801; 0.6667 0.6667 0.5997", "Ga": "0.3333 0.3333 0.3399; 0.3333 0.3333 0.4374", "Pt": "0.3333 0.3333 0.6488", "Se": "0.0000 0.0000 0.7035"}}, "run_times": ["r²SCAN+rVV10 relaxation in VASP, 10 runs (3 to 4 atoms): 97 to 464 s each on 8 vCPUs (AMD EPYC, Intel Xeon).", "r²SCAN+rVV10 relaxation in VASP, 10 runs (4 to 7 atoms): 309 to 958 s each on 16 vCPUs (AMD EPYC).", "r²SCAN+rVV10 single point and bands in VASP, 2 runs (7 atoms): 247 to 281 s each on 32 vCPUs (AMD EPYC).", "r²SCAN+rVV10 single points in VASP, 2 runs (7 atoms): 793 to 1,124 s each on 16 vCPUs (AMD EPYC).", "rev-vdW-DF2 relaxation in VASP, 13 runs (3 to 7 atoms): 45 to 507 s each on 8 vCPUs (AMD EPYC, Intel Xeon).", "rev-vdW-DF2 relaxation in VASP, 5 runs (7 atoms): 191 to 449 s each on 16 vCPUs (AMD EPYC).", "rev-vdW-DF2 single point and bands in VASP, 2 runs (7 atoms): 161 to 176 s each on 16 vCPUs (AMD EPYC, Intel Xeon).", "rev-vdW-DF2 single point and bands with spin–orbit coupling in VASP, 2 runs (7 atoms): 537 to 756 s each on 32 vCPUs (AMD EPYC, Intel Xeon).", "rev-vdW-DF2 single points in VASP, 2 runs (7 atoms): 348 to 484 s each on 8 vCPUs (AMD EPYC).", "optB86b-vdW relaxation in VASP, 13 runs (3 to 7 atoms): 40 to 464 s each on 8 vCPUs (AMD EPYC, Intel Xeon).", "optB86b-vdW relaxation in VASP, 5 runs (7 atoms): 343 to 459 s each on 16 vCPUs (AMD EPYC, Intel Xeon).", "optB86b-vdW single point and bands in VASP, 2 runs (7 atoms): 129 to 216 s each on 16 vCPUs (AMD EPYC).", "optB86b-vdW single points in VASP, 2 runs (7 atoms): 620 to 647 s each on 8 vCPUs (AMD EPYC).", "LDA relaxation in VASP, 13 runs (3 to 7 atoms): 42 to 669 s each on 8 vCPUs (AMD EPYC, Intel Xeon).", "LDA relaxation in VASP, 5 runs (7 atoms): 409 to 552 s each on 16 vCPUs (AMD EPYC, Intel Xeon).", "LDA single point and bands in VASP, 2 runs (7 atoms): 217 to 243 s each on 16 vCPUs (AMD EPYC).", "LDA single points in VASP, 2 runs (7 atoms): 491 to 536 s each on 8 vCPUs (AMD EPYC).", "HSE06-D3(BJ) single point in VASP, 4 runs (7 atoms): 2,737 to 9,445 s each on 32 vCPUs (AMD EPYC).", "r²SCAN+rVV10 single points with spin in VASP, 2 runs (7 atoms): 492 to 616 s each on 16 vCPUs (AMD EPYC).", "r²SCAN+rVV10 single points of the layers, together and alone, in VASP, 2 runs (7 atoms): 467 to 1,494 s each on 16 vCPUs (AMD EPYC, Intel Xeon).", "r²SCAN+rVV10 relaxation in VASP (7 atoms): 437 s on 32 vCPUs (AMD EPYC)."]}